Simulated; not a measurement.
{"what": "The least recoil energy that knocks S off a surface, as in sputtering and in the ion step of plasma atomic layer etching", "surface": "a monolayer of MoS₂, then modified (S replaced by 2 O: 4 in the cell, or 2.9 per nm²)", "kick": "It's given to the S atom, and not to the ligands that hang on it, along the outward normal.", "series": "Other records change the material, its ending, the modifier, its coverage, the kicked atoms or the angle.", "method": "Born–Oppenheimer molecular dynamics in plane-wave PAW DFT, with r²SCAN in VASP, a cutoff of 400 eV and no dipole correction. It has Γ alone, Gaussian smearing of 0.08 eV, whose free energy it follows, and the PAW files Mo, O and S.", "search": "The kicked atoms are given one common velocity, and the rest start still, at 0 K. Velocity Verlet moves them on VASP's forces, with no thermostat and a time step that keeps each move under about 0.1 Å. As bonds stretch, the electrons are solved again from spin-polarised starts, and a lower state is taken. A trial near the threshold then goes back to about where that state became the lower. The energy that it still gains is added to the outward motion of the kicked atoms and their ligands. A trial ends once the leading atom has turned back, or has come clear, with whatever it carries, by 2.5 Å more than the covalent radii's sum and at least 4 Å, or by 0.8 Å less once it's over the whole slab and pulled by under 0.2 eV/Å. One that does neither in 1.6 ps or 700 steps, or that nears the slab's next image, counts as not leaving. One that is clear counts as leaving if it has energy to spare. That is its kinetic energy along the normal, less the binding that remains and the numerical drift of the total energy, of which a hot molecule, or one with atoms that weren't kicked, is charged only its rise's share. The binding comes from the slab and the fragment calculated apart, each neutral and as it stands. Kicks are tried until one that takes it off and one that doesn't lie within 6%. That assumes that a stronger kick never does less, which can fail where the atom runs into others or can take them with it. Where that seemed likely, a weaker kick was tried too.", "limits": "This is one site and one direction, and counts only the first flight. What leaves is taken to be neutral, and the electrons stay in their lowest state that was found. Their total spin is free to change, which a real flight may be too quick for, and would then cost more. There are no vibrations, which would spread the threshold, and no spin–orbit coupling, which would lower it for a heavy open-shell atom. It isn't the ion energy at which sputtering begins, since an ion passes on only part of its energy, and that has to be turned outwards.", "check_against_measurements": "Three thresholds in r²SCAN were checked against electron-beam damage. A threshold's largest part is the energy to free an atom, which was checked by 24 elements' cohesive energies, without zero-point or spin–orbit terms. In r²SCAN those are a mean of 0.36 eV (6%) off, and the differences between elements 0.51 eV (25%), of which 94% have the right sign. The three thresholds meet the marks that were set beforehand, and those differences miss theirs, of 20%. Neither check has a surface of this sort, so it's unchecked.", "slab": "Mo₁₆O₈S₂₈, over 140 Å². The sheet has the bulk crystal's lattice, and hangs free. The modified layer is the lowest, in r²SCAN+rVV10 in our DFT code, of those that learned potentials proposed after 20,182 trial structures. A plasma leaves a layer that is less ordered, and often thicker. Its lattice is r²SCAN+rVV10's, from our DFT code. Its free atoms were relaxed in r²SCAN in VASP, to a largest force of 0.04 eV/Å.", "threshold_in_r²SCAN": {"eV": 4.37, "between_eV": [4.248, 4.485], "found": "as the middle of those two kicks, to within 2.7%", "the_S_leaves_just_above_it_as": "SO₂"}, "the_kicked_atoms": {"about": "In r²SCAN, before the kick. Bonds are judged by distance, up to 1.25 times the covalent radii's sum, but none is counted between a compound's cations, and only one for an H on a non-metal. Bader's charges scatter by about 0.1 e between like atoms.", "kicked_mass_Da": 32.1, "depth_of_the_S_under_the_highest_atom_Å": 0.87, "bonds_to_the_rest_Å": {"S–O": [1.43, 1.57, 1.7]}, "Bader_charges_e": {"the_kicked_S": 2.47, "mean_of_the_atoms_that_hold_it": {"O": -1.18}}, "the_slab's_gap_on_these_k_points_eV": 0.48, "the_slab's_moment_μB": 0.0}, "frozen_removal_energy": {"about": "The energy to take the kicked atoms far away with every atom frozen, theirs and the slab's, as single points on the r²SCAN structure. The slab and the free atoms are each neutral, and each the lowest that a few starting spins led to. The other methods start from r²SCAN's electronic states, and only rVV10 has long-range dispersion. Nothing relaxes, so it's more than a desorption energy.", "eV": {"r²SCAN": 9.07, "r²SCAN+rVV10": 9.23, "PBEsol": 10.03, "RPBE": 8.11, "HSE06": 9.63}, "the_methods": "agree that it costs energy", "spread_eV": 1.92, "spread_%_of_r²SCAN's": 21.2, "moments_in_r²SCAN_μB": {"free S": 2, "the slab that is left": 2.0}}, "trials_in_r²SCAN": [{"kick_eV": 3.611, "outcome": "the S turned back", "after_fs": 239, "steps_calculated": 84, "highest_rise_of_its_centre_with_any_ligands_still_near_it_Å": 2.64, "drift_of_the_total_energy_%_of_the_kick": 3.2}, {"kick_eV": 4.023, "outcome": "the S turned back", "after_fs": 217, "steps_calculated": 84, "highest_rise_of_its_centre_with_any_ligands_still_near_it_Å": 2.7, "drift_of_the_total_energy_%_of_the_kick": 3.1}, {"kick_eV": 4.248, "outcome": "the S turned back", "after_fs": 212, "steps_calculated": 87, "highest_rise_of_its_centre_with_any_ligands_still_near_it_Å": 2.83, "gained_by_changes_of_spin_state_eV": 0.04, "drift_of_the_total_energy_%_of_the_kick": 2.0}, {"kick_eV": 4.485, "outcome": "SO₂ leaves", "after_fs": 232, "steps_calculated": 99, "highest_rise_of_its_centre_with_any_ligands_still_near_it_Å": 4.05, "kinetic_energy_along_the_normal_eV": 0.56, "binding_that_remains_eV": 0.01, "spare_eV": 0.51, "gained_by_changes_of_spin_state_eV": 0.03, "drift_of_the_total_energy_%_of_the_kick": 1.8}, {"kick_eV": 5.0, "outcome": "SO₂ leaves", "after_fs": 203, "steps_calculated": 97, "highest_rise_of_its_centre_with_any_ligands_still_near_it_Å": 4.45, "kinetic_energy_along_the_normal_eV": 1.17, "binding_that_remains_eV": 0.01, "spare_eV": 1.11, "gained_by_changes_of_spin_state_eV": 0.03, "drift_of_the_total_energy_%_of_the_kick": 1.6}, {"kick_eV": 7.794, "outcome": "the S turned back, while still moving fast sideways", "after_fs": 209, "steps_calculated": 110, "highest_rise_of_its_centre_with_any_ligands_still_near_it_Å": 3.41, "drift_of_the_total_energy_%_of_the_kick": 2.6}, {"kick_eV": 8.308, "outcome": "the S turned back", "after_fs": 167, "steps_calculated": 98, "highest_rise_of_its_centre_with_any_ligands_still_near_it_Å": 3.34, "drift_of_the_total_energy_%_of_the_kick": 2.6}, {"kick_eV": 8.577, "outcome": "SO leaves", "after_fs": 136, "steps_calculated": 84, "highest_rise_of_its_centre_with_any_ligands_still_near_it_Å": 3.94, "kinetic_energy_along_the_normal_eV": 1.54, "binding_that_remains_eV": 0.03, "spare_eV": 1.41, "drift_of_the_total_energy_%_of_the_kick": 2.1}, {"kick_eV": 8.855, "outcome": "SO leaves", "after_fs": 111, "steps_calculated": 70, "highest_rise_of_its_centre_with_any_ligands_still_near_it_Å": 3.65, "kinetic_energy_along_the_normal_eV": 2.03, "binding_that_remains_eV": 0.0, "spare_eV": 1.96, "drift_of_the_total_energy_%_of_the_kick": 1.5}, {"kick_eV": 10.06, "outcome": "SO leaves", "after_fs": 85, "steps_calculated": 55, "highest_rise_of_its_centre_with_any_ligands_still_near_it_Å": 3.42, "kinetic_energy_along_the_normal_eV": 3.24, "binding_that_remains_eV": 0.01, "spare_eV": 3.16, "drift_of_the_total_energy_%_of_the_kick": 1.0}, {"kick_eV": 12.99, "outcome": "SO leaves", "after_fs": 71, "steps_calculated": 56, "highest_rise_of_its_centre_with_any_ligands_still_near_it_Å": 3.7, "kinetic_energy_along_the_normal_eV": 6.38, "binding_that_remains_eV": -0.02, "spare_eV": 6.34, "drift_of_the_total_energy_%_of_the_kick": 0.6}], "the_slowest_flight_that_left": {"about": "In r²SCAN, after the kick of 4.485 eV. The rise, the kinetic energy and the pull are along the normal, for the centre of mass of the kicked atoms with any ligands that hung on them, less any that have broken away. Their moment is that within the PAW spheres, which hold only part of it.", "columns": ["fs", "rise_Å", "kinetic_energy_eV", "the_cell's_potential_energy_eV", "pull_back_eV_per_Å", "moment_μB"], "rows": [[16.92, 0.55, 2.21, 1.53, 0.8, 0.29], [34.07, 1.03, 1.74, 1.73, 1.48, 0.17], [53.5, 1.5, 1.15, 1.71, 1.97, 0.26], [82.65, 2.01, 0.77, 2.0, 0.44, 0.19], [114.44, 2.51, 0.68, 2.49, 0.74, 0.09], [147.9, 3.01, 0.5, 2.62, -0.2, 0.03], [183.4, 3.54, 0.54, 2.53, -2.82, 0.01], [224.64, 4.02, 0.12, 2.04, 4.06, 0.0]], "as_SO₂_comes_clear": {"angle_from_the_normal_deg": 17, "kinetic_energy_of_its_sideways_motion_eV": 0.05, "kinetic_energy_of_its_rotation_and_vibration_eV": 1.23, "kinetic_energy_of_the_slab_eV": 0.91, "largest_move_of_an_atom_of_the_slab_Å": 1.18}}, "least_energy_of_a_particle_that_could_give_the_kick": {"about": "By the kinematics of one elastic head-on collision, from the r²SCAN threshold. They hold only for one direct hit from behind the atom, as by an electron that has crossed a thin foil, and aren't thresholds for a plasma's ions.", "an_ion_eV": {"He": 11.1, "Ne": 4.6, "Ar": 4.42, "Kr": 5.45, "Xe": 6.92}, "an_electron_keV": 60.2}, "tests_of_the_method": {"The frozen removal energy in r²SCAN on a shifted 2×2 mesh": {"eV": 9.03, "difference_eV": -0.04, "difference_%": -0.4}}, "structure": {"about": "In Å, with atoms counted from 0.", "cell": [[12.693, 0.0, 0.0], [-6.346, 10.992, 0.0], [0.0, 0.0, 19.3]], "symbols": ["S", "S", "S", "S", "S", "S", "S", "S", "S", "S", "S", "S", "S", "S", "S", "S", "Mo", "Mo", "Mo", "Mo", "Mo", "Mo", "Mo", "S", "Mo", "Mo", "Mo", "Mo", "Mo", "Mo", "S", "S", "S", "S", "S", "O", "S", "S", "S", "Mo", "S", "S", "Mo", "Mo", "O", "O", "O", "O", "O", "S", "O", "O"], "positions": [[1.613, 0.924, 2.03], [-0.036, 3.614, 1.807], [-1.642, 6.42, 1.818], [-3.148, 9.183, 2.039], [4.782, 0.924, 2.059], [3.188, 3.742, 2.019], [1.548, 6.396, 2.061], [0.088, 9.132, 2.046], [7.929, 0.899, 2.062], [6.333, 3.666, 2.051], [4.775, 6.444, 2.029], [3.212, 9.143, 2.077], [11.13, 0.893, 2.003], [9.488, 3.655, 1.937], [7.919, 6.458, 2.006], [6.351, 9.171, 2.049], [-0.012, 1.904, 3.509], [-1.581, 4.589, 3.397], [-3.121, 7.288, 3.517], [-4.747, 10.087, 3.601], [3.181, 1.886, 3.587], [1.409, 4.548, 3.457], [-1.531, 10.057, 3.599], [-3.112, 9.105, 5.125], [1.712, 10.056, 3.592], [0.012, 12.836, 3.624], [6.357, 7.332, 3.581], [4.771, 10.108, 3.586], [3.202, 12.853, 3.556], [1.615, 15.595, 3.553], [7.913, 11.995, 5.118], [0.009, 14.719, 5.127], [-4.697, 6.421, 5.114], [4.801, 11.986, 5.116], [11.106, 11.914, 5.155], [-1.609, 6.328, 4.547], [1.641, 11.911, 5.139], [3.274, 14.726, 5.078], [6.365, 9.18, 5.192], [-0.112, 7.19, 3.483], [1.279, 6.064, 6.491], [3.099, 3.811, 5.067], [4.069, 7.85, 5.828], [-1.556, 15.692, 3.56], [4.897, 6.402, 4.82], [0.069, 6.588, 7.05], [1.123, 6.114, 4.795], [3.264, 9.352, 4.86], [2.329, 7.233, 6.524], [0.093, 9.027, 5.089], [-0.081, 3.693, 4.547], [4.75, 8.08, 7.362]], "held_atoms": [], "kicked_atoms": [40], "direction_of_the_kick": [0, 0, 1], "moves_of_over_0.2_Å_by_the_end_of_the_trial_at_4.485_eV": {"S 6": [-0.05, -0.05, -0.24], "S 40": [0.76, 1.23, 4.24], "Mo 42": [-0.46, -0.25, -0.14], "O 45": [2.9, 1.85, 3.69], "O 46": [0.25, 0.17, -0.12], "O 48": [-0.96, -0.24, 2.99], "O 51": [-1.05, -0.53, 0.01]}}, "run_times": ["r²SCAN relaxation in VASP (52 atoms): 2,535 s on 16 vCPUs (AMD EPYC).", "single point in VASP (r²SCAN), 10 runs (49 to 52 atoms): 133 to 1,212 s each on 16 vCPUs (AMD EPYC, Intel Xeon).", "single points of a free atom or molecule in VASP, in several spin states (r²SCAN), 7 runs (1 to 3 atoms): 45 to 117 s each on 16 vCPUs (AMD EPYC, Intel Xeon).", "a leg of a r²SCAN trajectory in VASP, 26 runs (52 atoms): 621 to 4,978 s each on 16 vCPUs (AMD EPYC, Intel Xeon).", "single points in VASP (r²SCAN, r²SCAN+rVV10, PBEsol, RPBE), 2 runs (51 to 52 atoms): 390 to 823 s each on 16 vCPUs (AMD EPYC, Intel Xeon).", "single points of a free atom or molecule in VASP, in several spin states (r²SCAN, r²SCAN+rVV10, PBEsol, RPBE) (1 atoms): 101 s on 16 vCPUs (AMD EPYC).", "r²SCAN single point in VASP, with Bader's charges by critic2 (52 atoms): 250 s on 16 vCPUs (AMD EPYC).", "single points in VASP (r²SCAN, HSE06), 2 runs (51 to 52 atoms): 874 to 1,326 s each on 16 vCPUs (AMD EPYC).", "single points of a free atom or molecule in VASP, in several spin states (r²SCAN, HSE06) (1 atoms): 87 s on 16 vCPUs (AMD EPYC)."]}